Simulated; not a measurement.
{"film": "amorphous In–Ga–Zn oxide (In:Ga:Zn = 10:1:1)", "defect": "an oxygen vacancy", "method": "Plane-wave PAW DFT in VASP 6.6.1, with the potentials In_d, Ga_d_GW, Zn, O and H, at 450 eV, in a periodic amorphous cell of about 72 metal atoms, made self-consistent at the one k-point (¼, ¼, ¼). Each run begins with a rough one in PBEsol, which in a charged cell gives a BRMIX warning, as it starts from neutral atoms. Every run is a single point at a structure that r²SCAN relaxed in our DFT code, in a cell that a learned potential had quenched. A defect's structure is a minimum from a search about one site. It needn't be the lowest there, nor its charge the stable one. The cell has one defect for about 100 O, and a uniform background cancels any charge. Its O are matched to the perfect film's by the least movement, which also names any vacant site, and a distance from the defect is from the nearest of that site and its H. r²SCAN and LAK are meta-GGAs, and HSE06 is a screened hybrid. A quadrupole coupling, as NMR sees it, is C_Q = eQV_zz/h, where V_zz is the largest principal value in size of the electric field gradient at the nucleus, with the atoms at rest and no spin. η is that tensor's asymmetry, from 0 to 1, and near 1 the sign of C_Q means little. Q is 2.85783 for ²H, −25.58 for ¹⁷O, 772 for ¹¹⁵In, 107 for ⁷¹Ga and 122 for ⁶⁷Zn, in mb (Pyykkö, Mol. Phys. 116, 1328, 2018), the last good to 8%. The cores are frozen, so their polarisation is left out. The atoms described are any H, any hydroxyl's O, the nearest metal to any H on metal and, where electrons are trapped, the nearby metal or pair of metals whose spheres gain most s electrons in r²SCAN. Beside an H, those must also match the metals that hold the electrons in our DFT code. If that leaves no O or no metal, the most changed one is added, which is that within 4 Å whose 1s level the defect moves most, up or down. In, Ga and Zn count as bonded to O within 2.65, 2.35 and 2.5 Å, and to H within 2.45, 2.2 and 2.25, and H to O within 1.3.", "film's_making": "The film is modelled by 7 cubic, periodic and stoichiometric cells of 177 atoms, with no surface and no hydrogen of their own. A learned potential cooled each from a melt, at 30 K/ps from 1,900 to 700 K, at no pressure. Most compositions were cooled more slowly, but those like this one then tend to crystallise. 1 more of this film's cells was dropped for beginning to crystallise. r²SCAN relaxed the cells to zero pressure, though a cube keeps a shear stress of about 1 GPa, and aged them: it put a vacancy (neutral, and +2) or a proton at each O, or a hydride beside each metal atom, relaxed, undid that and relaxed again, and kept any form that was over 0.04 eV lower with no O–O or metal–metal bond. A wider search can still find lower ones. A sputtered or ALD film isn't made so, and its structure may differ.", "known_errors": "Against PySCF's r²SCAN with all electrons in 11 small molecules, the gradients at In, Ga and Zn were on average 10 to 12% too small with the usual potentials, and 2 to 4% with semicore ones, which free the next s and p shells. With either they were about 4% too small at O, and 3% too large at H. In four cells of amorphous InGaZnO₄, semicore potentials raised In's by 10%, Ga's by 9% and Zn's by 4%. No value here is corrected for that. In five defects' cells with the usual potentials, a cutoff of 600 eV or four k-points moved an element's in r²SCAN by under 1% on average. No larger cell was tried, and no second code has repeated a film.", "lab_check": "Against seven measured couplings of Zn, Ga and O in crystalline oxides and hydroxides, r²SCAN's median miss was 20%, which misses our bar of 15%, LAK's 20% and HSE06's 18%. r²SCAN's were 20 to 26% too small at three Ga, 43% at the one Zn, and up to 17% too large at three O. With semicore potentials, which we tried afterwards, its median miss was 18%. We found none at In or H, or in a film.", "series": "Quadrupole couplings: oxygen vacancies in amorphous In–Ga–Zn oxide (In:Ga:Zn = 10:1:1)", "cell": {"name": "cell 4, site 130", "atoms_with_no_defect": "In60 Ga6 Zn6 O105", "side_Å": 13.36, "film's_density_g/cm³": 6.57}, "charge": "0", "metals_about_the_vacant_site_in_the_perfect_film": "In2Ga", "atoms_within_4_Å_of_the_defect_or_described_below,_by_their_numbers_in_this_cell,_xyz_in_Å": "the vacant site: 0.00 0.00 0.00; Ga 64: 0.55 -1.46 0.93; In 13: 0.73 0.03 -2.02; In 27: -1.68 1.68 1.11; O 130: -0.32 1.15 2.57; O 164: 2.47 0.95 -1.07; O 88: -0.93 -1.94 1.99; O 151: -3.02 0.52 0.01; O 172: -0.72 2.98 -0.18; In 29: 1.32 2.75 -0.68; O 114: 1.70 -1.23 2.41; In 21: 2.06 0.78 2.35; O 118: 1.15 -3.01 0.19; O 141: -2.48 -1.93 -0.84; O 127: -1.23 -0.04 -3.08; O 78: 0.45 2.14 -2.60; In 26: -2.88 -1.75 1.16; O 99: 2.16 2.54 1.29; In 20: -3.00 -0.11 -1.96; O 162: 0.97 -1.87 -2.92; O 148: -2.97 -0.25 2.67", "about_this_form": ["In r²SCAN this form's highest filled level lies over the conduction edge or within 0.3 eV of it, so in a larger cell the band may take its electrons."], "nuclei": [{"nucleus": "¹⁷O of atom 130", "is": "the most changed O within 4 Å", "neighbours_(and_how_many_O_each_metal_has)": "In at 2.06 Å (4 O), In at 2.20 Å (6 O), In at 2.20 Å (6 O), In at 2.42 Å (5 O)", "from_the_defect_Å": 2.83, "in_the_perfect_film": "In at 2.09 Å (5 O), In at 2.16 Å (6 O), In at 2.19 Å (6 O), In at 2.38 Å (5 O)", "moved_from_there_Å": 0.06, "in_the_perfect_film_in_r²SCAN": {"C_Q_MHz": -1.39, "η": 0.75}, "C_Q_MHz": {"r²SCAN": -2.54, "LAK": -2.42, "HSE06": -2.66}, "η": {"r²SCAN": 0.28, "LAK": 0.28, "HSE06": 0.29}}, {"nucleus": "⁷¹Ga of atom 64", "is": "a metal with a share of the trapped electrons", "neighbours": "O at 1.82, 1.89 and 1.89 Å; nearest metal In at 3.05 Å", "from_the_defect_Å": 1.81, "in_the_perfect_film": "O at 1.81, 1.85, 1.86 and 1.87 Å; nearest metal In at 3.08 Å", "moved_from_there_Å": 0.13, "s_electrons_gained_in_r²SCAN": 0.08, "in_the_perfect_film_in_r²SCAN": {"C_Q_MHz": 8.1, "η": 0.68}, "C_Q_MHz": {"r²SCAN": -10.3, "LAK": -9.5, "HSE06": -10.3}, "η": {"r²SCAN": 0.25, "LAK": 0.58, "HSE06": 0.38}}, {"nucleus": "¹¹⁵In of atom 13", "is": "a metal with a share of the trapped electrons", "neighbours": "O at 2.12, 2.19, 2.20, 2.23 and 2.29 Å; nearest metal Zn at 3.06 Å", "from_the_defect_Å": 2.15, "in_the_perfect_film": "O at 2.10, 2.17, 2.19, 2.20, 2.22 and 2.29 Å; nearest metal Zn at 3.06 Å", "moved_from_there_Å": 0.1, "s_electrons_gained_in_r²SCAN": 0.06, "in_the_perfect_film_in_r²SCAN": {"C_Q_MHz": -141, "η": 0.43}, "C_Q_MHz": {"r²SCAN": -165, "LAK": -156, "HSE06": -169}, "η": {"r²SCAN": 0.67, "LAK": 0.62, "HSE06": 0.66}}], "other_atoms_within_4_Å": {"columns": "the atom (and its neighbours), its distance from the defect in Å, C_Q in MHz in the perfect film in r²SCAN, the same here in r²SCAN, LAK and HSE06, and η here in r²SCAN", "rows": ["In 27 (4 O, was 5 O) 2.62 -162 -223 -220 -235 0.95", "O 164 (In4) 2.85 2.38 2.38 2.22 2.63 0.88", "O 88 (In3Ga) 2.93 -2.36 -2.98 -2.78 -2.97 0.47", "O 151 (In3Ga) 3.06 2.97 3.43 3.24 3.57 0.47", "O 172 (In3) 3.07 6.56 6.60 6.15 6.90 0.39", "In 29 (5 O) 3.13 82 -91 -90 -99 0.87", "O 114 (In2Ga) 3.20 4.75 4.86 4.47 5.07 0.66", "In 21 (5 O) 3.22 -308 -299 -298 -319 0.82", "O 118 (In2Ga) 3.23 4.51 4.40 3.84 4.67 0.26", "O 141 (In3) 3.25 3.81 3.65 3.34 3.85 0.73", "O 127 (In3Zn) 3.32 -1.87 -1.55 -1.47 1.68 0.82", "O 78 (In4) 3.40 2.96 3.07 2.95 3.12 0.68", "In 26 (6 O) 3.57 -203 -204 -202 -216 0.74", "O 99 (In3) 3.57 4.66 4.69 4.36 4.94 0.59", "In 20 (5 O) 3.59 142 -133 -132 137 1.00", "O 162 (In3Zn) 3.60 1.97 2.08 1.82 2.20 0.25", "O 148 (In3) 4.00 3.34 2.85 2.65 3.06 0.90"]}, "run_times": ["r²SCAN ground state, with core levels and field gradients, in VASP, 2 runs (176 to 177 atoms): 609 to 661 s each on 16 vCPUs (Intel Xeon).", "LAK ground state, with core levels and field gradients, in VASP (176 atoms): 657 s on 16 vCPUs (Intel Xeon).", "HSE06 ground state, with core levels and field gradients, in VASP (176 atoms): 4,713 s on 16 vCPUs (Intel Xeon)."]}